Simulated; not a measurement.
{"formula": "FeTiO3", "space_group": "P1", "property": "magnetic ground state among collinear orders", "method": {"name": "r²SCAN+U (U = 2.5 eV on Fe and 1.4 eV on Ti)", "program": "dft", "known_error": "On oxides and halides with a U in our tests, it told rightly whether a magnet has a net moment or is an antiferromagnet in 158 of 184, missed measured ordered moments by 0.3 μB on average, and gave an order to 10 of 11 that really have none."}, "notes": ["The moments are spins alone, and a site's is that within a sphere whose radius is about 0.4 of its atom's shortest bond.", "A label such as Fe1 counts that element's sites, in the structure's order.", "The crystal's structure is within 0.1 Å of space group P-1.", "In our tests on oxides, the gap in r²SCAN with a U missed measured ones by 0.5 eV on average, and was about as often too wide as too narrow.", "With a U, an order of the d orbitals can distort a crystal far more than it really does."], "caution": "Some of these results are doubtful; see the notes after them.", "values": {"magnetic_order": "antiferromagnetic", "kind_of_order_is_decided_in_this_method": true, "net_moment_μB_per_formula_unit": 0.0, "site_moments_μB": {"Fe1": [3.42, -3.42], "Fe2": [3.41, -3.41], "O6": [0.04, -0.04], "O3": [0.04, -0.04], "O4": [0.05, -0.05], "O5": [0.03, -0.03]}, "list_of_orders": [{"order": "the ground state's order (spins opposed in none of the Fe1–Fe2 pairs at 2.99 Å, all at 3.05 Å, none at 4.10 Å, all of the Fe1–Fe1 pairs at 5.09 Å and half at 5.11 Å)", "energy_meV_per_magnetic_atom": -2.5}, {"order": "spins opposed in none of the Fe1–Fe2 pairs at 2.99 Å, none at 3.05 Å, all at 4.10 Å, none of the Fe1–Fe1 pairs at 5.09 Å and none at 5.11 Å", "energy_meV_per_magnetic_atom": -1.8}, {"order": "spins opposed in none of the Fe1–Fe2 pairs at 2.99 Å, all at 3.05 Å, all at 4.10 Å, all of the Fe1–Fe1 pairs at 5.09 Å and half at 5.11 Å", "energy_meV_per_magnetic_atom": -1.6}, {"order": "parallel spins", "energy_meV_per_magnetic_atom": 0}, {"order": "spins opposed in all of the Fe1–Fe2 pairs at 2.99 Å, all at 3.05 Å, all at 4.10 Å, none of the Fe1–Fe1 pairs at 5.09 Å and none at 5.11 Å", "energy_meV_per_magnetic_atom": 12.1}]}, "structure": {"cell": {"a": 5.078, "b": 5.108, "c": 5.515, "alpha": 116.76, "beta": 90.01, "gamma": 119.75}, "sites": [["Fe", "1a", 0, 0, 0], ["Fe", "1a", 0.2949, 0.5789, 0.8706], ["Ti", "1a", 0.501, 0.9979, 0.497], ["Ti", "1a", 0.7912, 0.5811, 0.374], ["O", "1a", 0.0818, 0.7764, 0.1919], ["O", "1a", 0.2027, 0.8017, 0.6663], ["O", "1a", 0.426, 0.5145, 0.2059], ["O", "1a", 0.585, 0.4562, 0.6677], ["O", "1a", 0.6946, 0.1242, 0.2058], ["O", "1a", 0.8633, 0.0686, 0.6753]], "relaxed_in": "r²SCAN+U (U = 2.5 eV on Fe and 1.4 eV on Ti)", "starting_structure": "a measured one from the Crystallography Open Database"}, "measured": ["The measured magnetic order is antiferromagnetic, in ferromagnetic planes stacked antiferromagnetically along c, at low temperature (quoted by Iida et al., Scientific Reports, 2022).", "A real order can be non-collinear, or repeat over a longer distance than any of the few arrangements that are calculated."], "ground_state": {"method": "r²SCAN+U", "program": "dft", "energy_above_hull_meV_per_atom": 0}, "notes_on_the_results": {"notes": ["By their coarse meshes of k-points, the list's energies can be several meV off.", "The crystal's relaxation began in space group R-3 with 10 atoms in the primitive cell, and didn't keep that symmetry.", "One compound that might be among its lowest competing phases, Fe₁₅Ti₁₃O₄₂ (from the Materials Project, space group P1, with 70 atoms in its primitive cell), went uncalculated, so the energy above the hull may be too low.", "Spins are parallel out to 2.99 Å, and opposed in all of the Fe1–Fe2 pairs at 3.03 Å and in none at 4.11 Å. The spins form alternating (−1 1 2) layers, 1.8 Å apart.", "This is the lowest state found from 17 collinear starts. The list's distances and energies, per Fe, are from rougher runs with fewer k-points, on the structure relaxed from parallel spins. With the two compared states relaxed and with the full k-points, this state lies 2.8 meV per Fe below parallel spins. The list leaves out further states, from +4.8 up.", "The electrons with a U may settle in several states, and this is the lowest that a search found in this cell. The orbitals with a U have less symmetry than the starting structure, and the atoms were free to follow. A run that starts from free atoms' orbitals, with high parallel spins, ends instead in a metal. Before DFT's relaxation, which may have begun from a structure that a learned potential had relaxed, that lies 118 meV per atom above the lowest state that a search of the orbitals finds."]}}